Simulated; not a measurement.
{"material": "amorphous Sr₀.₈Si₀.₂O₁.₂ on Si", "family": "amorphous insulators on silicon, germanium and other cubic channels", "design": {"channel": "Si", "host": "Sr", "guest": "Si", "share": 0.2, "nitrogen": 0}, "what": "one cell of amorphous Sr₀.₈Si₀.₂O₁.₂", "formula": "Sr36O54Si9", "method": "Quenched from the melt with the learned potential PET-MAD, which also gave the vibrations, and relaxed with its cell in r²SCAN (our DFT code). The gap with vibrations is from one snapshot, so its difference from the gap at rest is noisy. A gap is at Γ. It passes over one filled level for every 20 anions, and up to as many empty ones that are spread over fewer than ten atoms. Our DFT code is version 0.2.0, and VASP is version 6.6.1, in our patched build r10. PET-MAD gives forces in two ways, as the gradient of its energy and by a quicker direct prediction, which needn't agree with it. This cell was quenched with the gradient, and the glasses in the method's own check against measurements with the direct forces. The optical permittivity is from r²SCAN in VASP.", "check_against_measurements": {"summary": "This method failed its check, against internal photoemission from one group on 12 channels and photoemission from seven groups on silicon. Between channels, a change in the insulator's conduction edge over the channel's valence edge was 0.68 eV off (root mean square), where 0.5 was allowed and predicting no change gives 0.70. A change of insulator was 0.69 eV off for electrons, against 0.64, and 0.87 for holes, against 0.92. Without silica, both were about twice as far off as predicting no change. Against internal photoemission, the conduction edges of insulators other than silica lay 0.5 eV too low on silicon, on average, and 0.5 eV too high on germanium. Barriers for holes were 0.7 eV too high on average, and Al₂O₃'s and HfO₂'s on silicon 0.9 to 2.3 eV too high. Nine of the alloy channels weren't compared, SiGe among them. The channel's gap, which the barrier for electrons subtracts, is unchecked, as are the density, the permittivity and the bonds.", "properties": {}}, "caveats": ["By our own rule, a cell is partly crystallised if its cations' strongest Bragg peak is over half a perfect crystal's. Glassy ones have 0.15 to 0.4 of it, and some lie between.", "The hybrid's gaps of these glasses can miss those of real films by about 2 eV either way. Silica's is 9.9 eV against a measured 8.9 (Afanas'ev and Stesmans, 2000)."], "quench_ps": 13.8, "partly_crystallised": false, "density_g_cm3": 4.066, "optical_permittivity_zz": 2.961, "gap_ev": {"r2scan": 3.087, "hse06": 4.043, "dielectric_dependent_pbe0": 5.521, "dielectric_dependent_pbe0_with_vibrations": 5.343}, "cations": {"Si": {"anions_around": 4.0, "median_bond_angstrom": 1.636}, "Sr": {"anions_around": 5.583, "median_bond_angstrom": 2.539}}, "largest_force_left_ev_angstrom": 0.035, "structure_from_learned_potential": {"lattice_angstrom": [[12.161, 0.0, 0.0], [0.0, 12.161, 0.0], [0.0, 0.0, 12.161]], "sites_fractional": [["Sr", 0.1088, 0.1784, 0.8993], ["Sr", 0.608, 0.1018, 0.5927], ["O", 0.6954, 0.2334, 0.9302], ["Si", 0.6997, 0.3333, 0.2753], ["Si", 0.4511, 0.0304, 0.1623], ["O", 0.3871, 0.6461, 0.7117], ["Sr", 0.7996, 0.3876, 0.8384], ["Si", 0.0005, 0.7089, 0.0559], ["O", 0.0495, 0.0889, 0.0671], ["O", 0.0702, 0.5753, 0.4079], ["Sr", 0.4457, 0.5732, 0.528], ["O", 0.5519, 0.9441, 0.1816], ["Sr", 0.4651, 0.5393, 0.1519], ["Si", 0.1027, 0.9499, 0.4157], ["O", 0.802, 0.4164, 0.2949], ["O", 0.4244, 0.3801, 0.0093], ["O", 0.7331, 0.2279, 0.7157], ["Sr", 0.8657, 0.1701, 0.0373], ["O", 0.4785, 0.1409, 0.2355], ["O", 0.2102, 0.3109, 0.0355], ["Sr", 0.4118, 0.0585, 0.8461], ["Sr", 0.4644, 0.8, 0.295], ["Sr", 0.0188, 0.7334, 0.5158], ["O", 0.6648, 0.7762, 0.9272], ["O", 0.837, 0.4592, 0.6459], ["O", 0.5583, 0.9514, 0.4481], ["O", 0.4313, 0.1695, 0.5481], ["O", 0.0831, 0.0573, 0.3358], ["Sr", 0.2027, 0.1605, 0.1852], ["O", 0.3502, 0.7056, 0.1729], ["Sr", 0.9062, 0.4743, 0.456], ["O", 0.6988, 0.5619, 0.8733], ["Si", 0.5461, 0.8492, 0.5351], ["O", 0.8993, 0.7677, 0.1221], ["Si", 0.6947, 0.6734, 0.4336], ["Sr", 0.8101, 0.8913, 0.4236], ["Sr", 0.2924, 0.8473, 0.0521], ["Sr", 0.3673, 0.0568, 0.4065], ["O", 0.8964, 0.8381, 0.7175], ["Sr", 0.4739, 0.4964, 0.8247], ["O", 0.3093, 0.888, 0.8469], ["O", 0.2008, 0.3803, 0.5994], ["Sr", 0.5564, 0.2471, 0.0705], ["Sr", 0.0722, 0.4647, 0.9647], ["Sr", 0.0099, 0.3419, 0.6745], ["Sr", 0.2943, 0.8333, 0.6367], ["O", 0.6032, 0.0741, 0.7987], ["O", 0.499, 0.4193, 0.6455], ["O", 0.327, 0.2331, 0.8696], ["O", 0.1354, 0.7366, 0.669], ["O", 0.8167, 0.9775, 0.245], ["O", 0.9944, 0.9396, 0.4949], ["O", 0.659, 0.7719, 0.5263], ["O", 0.9763, 0.6851, 0.9279], ["O", 0.4388, 0.7798, 0.4956], ["O", 0.0735, 0.1455, 0.7051], ["Sr", 0.6735, 0.3843, 0.5727], ["Si", 0.71, 0.1517, 0.8244], ["O", 0.2671, 0.2312, 0.3564], ["O", 0.0007, 0.295, 0.4693], ["Sr", 0.2008, 0.5529, 0.7119], ["O", 0.2727, 0.4431, 0.8695], ["O", 0.0257, 0.5046, 0.7827], ["O", 0.3651, 0.4959, 0.3546], ["Sr", 0.4499, 0.3153, 0.3667], ["Sr", 0.8982, 0.1684, 0.3689], ["Sr", 0.8298, 0.5955, 0.2146], ["O", 0.8295, 0.6733, 0.435], ["Sr", 0.9168, 0.0417, 0.6557], ["Sr", 0.1708, 0.6645, 0.2586], ["O", 0.1066, 0.7931, 0.0646], ["O", 0.212, 0.9679, 0.4925], ["O", 0.107, 0.8361, 0.3444], ["O", 0.8125, 0.0667, 0.8489], ["O", 0.3376, 0.9758, 0.2104], ["O", 0.5384, 0.8913, 0.6618], ["O", 0.6609, 0.2764, 0.3934], ["Sr", 0.7245, 0.8941, 0.7863], ["Sr", 0.6579, 0.077, 0.3117], ["O", 0.6389, 0.5598, 0.4676], ["O", 0.9559, 0.3059, 0.9266], ["Sr", 0.7136, 0.836, 0.1292], ["O", 0.4361, 0.0643, 0.0355], ["Sr", 0.1864, 0.416, 0.4083], ["O", 0.0264, 0.5941, 0.1225], ["Sr", 0.8768, 0.6284, 0.7594], ["Sr", 0.0672, 0.8288, 0.8231], ["Sr", 0.3553, 0.2955, 0.6736], ["Si", 0.6447, 0.6461, 0.9637], ["O", 0.7432, 0.229, 0.1982], ["O", 0.5896, 0.3847, 0.2172], ["O", 0.5099, 0.6318, 0.9618], ["O", 0.6608, 0.7259, 0.3136], ["Si", 0.3092, 0.3415, 0.9505], ["Sr", 0.1541, 0.1773, 0.5201], ["O", 0.6828, 0.6293, 0.0899], ["Sr", 0.0033, 0.9356, 0.1811], ["Sr", 0.4701, 0.7732, 0.8244], ["O", 0.7815, 0.0675, 0.4971]]}, "structure_after_r2scan": {"lattice_angstrom": [[12.566, 0.206, 0.324], [0.206, 12.338, -0.041], [0.324, -0.041, 11.262]], "sites_fractional": [["Sr", 0.1213, 0.1654, 0.8915], ["Sr", 0.6174, 0.1312, 0.5779], ["O", 0.7006, 0.219, 0.9402], ["Si", 0.6958, 0.3372, 0.2886], ["Si", 0.4745, 0.0327, 0.1481], ["O", 0.3698, 0.6407, 0.7056], ["Sr", 0.8004, 0.3777, 0.8604], ["Si", 0.9721, 0.7089, 0.0864], ["O", 0.1212, 0.0287, 0.0382], ["O", 0.0869, 0.5838, 0.4293], ["Sr", 0.4403, 0.5866, 0.5082], ["O", 0.5838, 0.9556, 0.1452], ["Sr", 0.4496, 0.5363, 0.1397], ["Si", 0.117, 0.9536, 0.4072], ["O", 0.7677, 0.4334, 0.3384], ["O", 0.405, 0.3785, 0.0067], ["O", 0.7653, 0.2041, 0.7154], ["Sr", 0.8605, 0.154, 0.0419], ["O", 0.4943, 0.1386, 0.2358], ["O", 0.2018, 0.3066, 0.054], ["Sr", 0.4204, 0.0506, 0.8087], ["Sr", 0.503, 0.7952, 0.248], ["Sr", 0.0126, 0.749, 0.5369], ["O", 0.6702, 0.7465, 0.8788], ["O", 0.8314, 0.4557, 0.6626], ["O", 0.5643, 0.967, 0.4473], ["O", 0.4212, 0.1324, 0.6007], ["O", 0.1006, 0.0643, 0.3254], ["Sr", 0.2367, 0.1445, 0.1792], ["O", 0.358, 0.7102, 0.1475], ["Sr", 0.9189, 0.4896, 0.4568], ["O", 0.7463, 0.5522, 0.955], ["Si", 0.542, 0.8637, 0.5335], ["O", 0.894, 0.7706, 0.1913], ["Si", 0.7013, 0.6879, 0.4711], ["Sr", 0.8206, 0.8774, 0.3844], ["Sr", 0.2652, 0.8686, 0.0573], ["Sr", 0.3788, 0.0465, 0.4215], ["O", 0.898, 0.8391, 0.7067], ["Sr", 0.4398, 0.4866, 0.8038], ["O", 0.3164, 0.8861, 0.851], ["O", 0.1811, 0.3741, 0.6004], ["Sr", 0.542, 0.2521, 0.0581], ["Sr", 0.0599, 0.4449, 0.9853], ["Sr", 0.0001, 0.3403, 0.6845], ["Sr", 0.2906, 0.8312, 0.6439], ["O", 0.6153, 0.0717, 0.7875], ["O", 0.4831, 0.4067, 0.6055], ["O", 0.3168, 0.2286, 0.8672], ["O", 0.1306, 0.7463, 0.6896], ["O", 0.8371, 0.0065, 0.1946], ["O", 0.9963, 0.9382, 0.4672], ["O", 0.6627, 0.8023, 0.5476], ["O", 0.9152, 0.7442, 0.9642], ["O", 0.4532, 0.7905, 0.474], ["O", 0.0566, 0.1406, 0.7008], ["Sr", 0.6773, 0.41, 0.5628], ["Si", 0.7194, 0.1336, 0.8284], ["O", 0.2863, 0.2268, 0.3674], ["O", 0.0015, 0.3035, 0.4535], ["Sr", 0.1789, 0.5562, 0.707], ["O", 0.2531, 0.4344, 0.8678], ["O", 0.0129, 0.5128, 0.8025], ["O", 0.3577, 0.4976, 0.3362], ["Sr", 0.4499, 0.3212, 0.3714], ["Sr", 0.9074, 0.1667, 0.3612], ["Sr", 0.7779, 0.5905, 0.1969], ["O", 0.8297, 0.6775, 0.484], ["Sr", 0.9092, 0.04, 0.6496], ["Sr", 0.1889, 0.668, 0.2601], ["O", 0.0917, 0.7601, 0.0785], ["O", 0.2077, 0.9733, 0.5015], ["O", 0.1438, 0.848, 0.323], ["O", 0.8045, 0.037, 0.8684], ["O", 0.3742, 0.968, 0.2084], ["O", 0.5069, 0.8909, 0.6717], ["O", 0.6434, 0.2706, 0.405], ["Sr", 0.7128, 0.8849, 0.7419], ["Sr", 0.6718, 0.0785, 0.2953], ["O", 0.6309, 0.5917, 0.5218], ["O", 0.9605, 0.2884, 0.9316], ["Sr", 0.755, 0.8632, 0.0603], ["O", 0.4433, 0.0827, 0.0228], ["Sr", 0.1836, 0.4122, 0.3967], ["O", 0.9753, 0.5809, 0.1186], ["Sr", 0.8648, 0.6338, 0.7841], ["Sr", 0.0444, 0.8451, 0.8431], ["Sr", 0.338, 0.2938, 0.6638], ["Si", 0.6478, 0.6411, 0.9653], ["O", 0.7689, 0.2456, 0.2134], ["O", 0.5958, 0.3854, 0.2139], ["O", 0.5359, 0.5896, 0.9309], ["O", 0.68, 0.7231, 0.3355], ["Si", 0.2945, 0.336, 0.9536], ["Sr", 0.1468, 0.1773, 0.514], ["O", 0.633, 0.6876, 0.1014], ["Sr", 0.0188, 0.9333, 0.1783], ["Sr", 0.4623, 0.7579, 0.8339], ["O", 0.7849, 0.0561, 0.4771]]}, "run_times": ["r²SCAN and HSE06 on the channel's crystal in our DFT code (8 atoms): 26 s on 16 vCPUs (Intel Xeon).", "melt and quench of the insulator on the channel with PET-MAD, 10 runs (214 atoms): 518 to 1,277 s each on 16 vCPUs (AMD EPYC, Intel Xeon).", "r²SCAN relaxation of the stack in our DFT code, 10 runs (214 atoms): 143 to 345 s each on 16 vCPUs (AMD EPYC, Intel Xeon).", "melt, quench and vibrations of the glass with PET-MAD, on its energy's gradient, 6 runs (99 atoms): 2,998 to 3,094 s each on 4 vCPUs (AMD EPYC).", "r²SCAN relaxation of the glass in our DFT code, 6 runs (99 atoms): 210 to 465 s each on 16 vCPUs (AMD EPYC, Intel Xeon).", "levels of the glass in our DFT code, once with HSE06 and twice with dielectric-dependent PBE0, 6 runs (99 atoms): 215 to 635 s each on 16 vCPUs (AMD EPYC, Intel Xeon)."]}